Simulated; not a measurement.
{"formula": "TiFeIrAl", "space_group": "F-43m", "property": "phonon spectrum", "method": {"name": "harmonic phonons by finite displacements in r²SCAN", "program": "The DFT code for the forces and phonopy 4.13 for the interpolation, with our own scripts for the force constants and sums", "known_error": "In our tests of r²SCAN on insulators without moments, the highest optical frequency at Γ, without any longitudinal shift, was typically 1.3% from the measured one (91 crystals) and the entropy at 298 K 1.2% (62), with nine in ten within about 6 and 4%, but one soft polar mode was 30% too low."}, "notes": ["The force constants are from frozen waves at 8 distinct wavevectors, on a superlattice that is at least 16 Å across.", "The LO–TO splitting is from Born charges and ε∞ found by perturbation theory with r²SCAN.", "The optical frequencies at Γ are without the shift of the longitudinal modes.", "The sums over the modes are given whether or not the crystal survives to each temperature, and leave out anharmonicity and thermal expansion.", "An instability between the calculated wavevectors could be missed, as could a weak one to a uniform strain.", "The Debye temperature is that of a Debye spectrum with the same mean frequency, and can lie far from the usual one, which rests on the sound waves.", "The dispersion's lines are in the reciprocal axes of the conventional cell, and run from Γ up to the wave that doubles the primitive cell. A point with * is interpolated, which is least sure for the lowest branches, and can make a real mode imaginary. At ζ = 0 the longitudinal modes have their shift for that direction.", "The values leave out spin–orbit coupling.", "The remaining notes are on the crystal's structure and ground state.", "In an intermetallic compound, boride, carbide or silicide of a transition metal, the gap in r²SCAN can be too wide as well as too narrow."], "values": {"has_imaginary_modes": false, "highest_frequency_cm-1": 435, "optical_frequencies_at_gamma_cm-1": [241, 241, 241, 279, 279, 279, 345, 345, 345], "highest_longitudinal_frequency_at_gamma_cm-1": 368, "frequencies_at_zone_boundary_cm-1": {"L": [125, 125, 166, 214, 214, 260, 282, 282, 323, 339, 339, 355], "X": [137, 137, 168, 220, 220, 251, 255, 259, 259, 357, 357, 435]}, "dispersion_cm-1": {"(ζ, 0, 0)": {"ζ = 0": [0, 0, 0, 241, 241, 243, 279, 279, 325, 345, 345, 368], "ζ = 1/4*": [53, 53, 84, 234, 234, 243, 276, 276, 319, 346, 346, 380], "ζ = 1/2": [99, 99, 142, 221, 221, 244, 272, 272, 295, 351, 351, 408], "ζ = 3/4*": [129, 129, 165, 216, 216, 250, 265, 267, 267, 355, 355, 429], "ζ = 1": [137, 137, 168, 220, 220, 251, 255, 259, 259, 357, 357, 435]}, "(ζ, ζ, 0)": {"ζ = 0": [0, 0, 0, 241, 241, 243, 279, 279, 325, 345, 345, 368], "ζ = 1/4*": [68, 73, 115, 229, 237, 237, 273, 283, 323, 342, 348, 372], "ζ = 1/2": [113, 126, 159, 217, 227, 245, 268, 280, 310, 339, 361, 372], "ζ = 3/4*": [134, 149, 155, 220, 231, 237, 258, 266, 283, 350, 363, 405], "ζ = 1": [137, 137, 168, 220, 220, 251, 255, 259, 259, 357, 357, 435]}, "(ζ, ζ, ζ)": {"ζ = 0": [0, 0, 0, 241, 241, 243, 279, 279, 325, 345, 345, 368], "ζ = 1/8*": [44, 44, 76, 239, 239, 239, 279, 279, 326, 344, 344, 368], "ζ = 1/4": [83, 83, 134, 230, 230, 236, 279, 279, 328, 343, 343, 363], "ζ = 3/8*": [113, 113, 160, 219, 219, 249, 280, 280, 327, 340, 340, 356], "ζ = 1/2": [125, 125, 166, 214, 214, 260, 282, 282, 323, 339, 339, 355]}}, "density_of_states": {"bin_width_cm-1": 25, "percent_of_modes": [0, 0, 1, 2, 5, 10, 7, 0, 13, 11, 13, 10, 4, 9, 10, 4, 2, 0]}, "mean_frequency_cm-1": 251, "mean_frequency_by_element_cm-1": {"Ti": 285, "Fe": 237, "Ir": 150, "Al": 332}, "debye_temperature_of_the_mean_frequency_K": 482, "widest_gap_cm-1": 46, "branch_groups": [{"branches": 3, "range_cm-1": [0, 168], "kinetic_energy_percent": {"Ir": 87}}, {"branches": 6, "range_cm-1": [214, 328], "kinetic_energy_percent": {"Fe": 46, "Ti": 37, "Al": 12}}, {"branches": 3, "range_cm-1": [339, 435], "kinetic_energy_percent": {"Al": 74, "Ti": 20}}], "zero_point_energy_meV_per_atom": 46.7, "vibrational_free_energy_meV_per_atom": {"50 K": 47, "100 K": 45, "200 K": 34, "298 K": 14, "600 K": -87, "1000 K": -280}, "vibrational_entropy_J_per_K_mol_atoms": {"50 K": 1.0, "100 K": 5.1, "200 K": 15.4, "298 K": 23.6, "600 K": 39.8, "1000 K": 52.3}, "isochoric_heat_capacity_J_per_K_mol_atoms": {"50 K": 2.8, "100 K": 10.2, "200 K": 18.9, "298 K": 21.9, "600 K": 24.1, "1000 K": 24.6}, "isochoric_specific_heat_at_298_K_J_per_g_K": 0.271, "mean_on_site_force_constant_N_per_m": {"Ti": 240, "Fe": 190, "Ir": 287, "Al": 181}, "rms_displacement_along_one_axis_at_298_K_Å": {"Ti": 0.054, "Fe": 0.056, "Ir": 0.049, "Al": 0.061}, "rms_displacement_along_one_axis_at_0_K_Å": {"Ti": 0.037, "Fe": 0.037, "Ir": 0.025, "Al": 0.045}}, "structure": {"cell": {"a": 5.946}, "sites": [["Ti", "4a", 0, 0, 0], ["Fe", "4c", 0.25, 0.25, 0.25], ["Ir", "4d", 0.75, 0.75, 0.75], ["Al", "4b", 0.5, 0.5, 0.5]], "relaxed_in": "r²SCAN", "starting_structure": "a calculated one from the Open Quantum Materials Database"}, "ground_state": {"method": "r²SCAN", "program": "dft", "energy_above_hull_meV_per_atom": 0, "magnetic_order": "none"}, "notes_on_the_results": {"notes": ["The zone's boundary is listed only where a wave doubles the cell. The softest mode there has 89% of its kinetic energy on Ir, and moves the atoms mostly across the wavevector. Ir moves furthest."]}, "run_times": {"this_property": ["r²SCAN single point, 5 runs (4 atoms, 1,024 k-points): 8 to 32 s each on 4 vCPUs (AMD EPYC), summing to 2.1 min.", "r²SCAN single point, 27 runs: from 16 s (8 atoms, 512 k-points) to 48 s (16 atoms, 256 k-points) on 16 vCPUs, summing to 16 min.", "r²SCAN DFPT permittivity and Born charges with their ground state (4 atoms, 9×9×9 k-mesh, 14×14×14 k-mesh for the density and further k-points of its own for the field's response): 38 s on 4 vCPUs (AMD EPYC).", "phonopy, phonon spectrum and thermal properties from given force constants (4 atoms): 2 s on 4 vCPUs (Intel Xeon).", "phonopy, phonon density of states from given force constants (4 atoms): 2 s on 4 vCPUs (Intel Xeon).", "phonopy, phonon dispersion from given force constants (4 atoms): 2 s on 4 vCPUs (Intel Xeon).", "Together these used 4.4 vCPU-hours."]}}